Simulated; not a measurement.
{"formula": "Tl3BiPu2S6", "space_group": "C2/m", "property": "altermagnetism and spin splitting", "method": {"name": "r²SCAN+rVV10", "program": "dft", "known_error": "Its classing of a given order agreed with a second analysis for all 137 antiferromagnets in our tests, so it is as sure as the calculated order and structure."}, "notes": ["These values belong to the calculated collinear order, which may well not be the real one, and another order would have others.", "The values leave out spin–orbit coupling.", "The remaining notes are on the crystal's structure and ground state.", "A partly filled 5f shell has several states in r²SCAN, and a calculation can end in one that is up to 0.1 eV per atom above the lowest, with another gap and another ranking of the magnetic orders.", "The moments on plutonium are the spins alone, without the orbital moment, which opposes the spin and is usually as large or larger. The real moments on plutonium, and their order, may be quite different, or they may vanish. With five 5f electrons plutonium's real moment is about 1 μB at most, and with six it is zero, so a larger spin here doesn't mean a larger real moment.", "r²SCAN puts the filled 5f levels of plutonium too high and the empty ones too low, so the real gap may be much wider than r²SCAN's.", "The ground state's two gaps alone don't show whether spin–orbit coupling has inverted the bands.", "With spin–orbit coupling a gap in r²SCAN+rVV10 is usually too narrow, unless the bands are inverted, so it needn't be nearer the real one than the gap without.", "r²SCAN+rVV10 can choose the wrong magnetic order, or give one to a crystal that really has none."], "values": {"is_altermagnet": false, "largest_spin_moment_within_a_sphere_μB": 4.72}, "structure": {"cell": {"a": 7.077, "b": 12.419, "c": 7.733, "beta": 108.12}, "sites": [["Tl", "2a", 0, 0, 0], ["Tl", "4g", 0, 0.3329, 0], ["Bi", "2d", 0, 0.5, 0.5], ["Pu", "4h", 0, 0.1665, 0.5], ["S", "4i", 0.2306, 0, 0.7057], ["S", "8j", 0.2367, 0.3323, 0.7046]], "relaxed_in": "r²SCAN+rVV10", "starting_structure": "a calculated one from the Alexandria database"}, "ground_state": {"method": "r²SCAN+rVV10", "program": "dft", "energy_above_hull_meV_per_atom": 0, "magnetic_order": "antiferromagnetic"}, "notes_on_the_results": {"notes": ["In the calculated order, spins are parallel out to 4.10 Å, and opposed in all of the Pu–Pu pairs at 4.14 Å. The real crystal's pattern can be another.", "It isn't an altermagnet, since a translation takes one spin's atoms to the other's, which makes the two spins' bands the same at every k-point. None of the orders that were searched is one."]}}